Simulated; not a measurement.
{"formula": "SrIr2Al2", "space_group": "I4/mmm", "property": "plasma frequency and Fermi velocity", "method": {"name": "r²SCAN", "program": "The DFT code and BoltzTraP2 26.3.1", "known_error": "In our tests on 28 metals, its plasma frequencies missed the measured ones by 13% in the median and were mostly too high, most of all in the magnets Fe and FeSn, at 1.7 and 2.6 times the measured."}, "notes": ["BoltzTraP2 interpolated the bands from 525 irreducible k-points. The sums over the Fermi surface are at 300 K, without spin–orbit coupling. The plasma frequency is Drude's, unscreened. All electrons are taken to have one mean free path λ, which isn't calculated. Correlations that make electrons heavier are left out."], "values": {"plasma_frequency_eV": 4.41, "rms_fermi_velocity_1e5_m_per_s": 5.62, "resistivity_times_mean_free_path_1e-16_ohm_m2": 15.7, "lowest_plasma_frequency_eV": 3.78, "highest_plasma_frequency_eV": 5.45, "resistivity_times_mean_free_path_along_best_axis_1e-16_ohm_m2": 10.5, "resistivity_times_mean_free_path_along_worst_axis_1e-16_ohm_m2": 21.0}, "structure": {"cell": {"a": 4.186, "c": 10.863}, "sites": [["Sr", "2a", 0, 0, 0], ["Ir", "4e", 0, 0, 0.3817], ["Al", "4d", 0, 0.5, 0.25]], "relaxed_in": "r²SCAN", "starting_structure": "a calculated one from the Alexandria database"}, "ground_state": {"method": "r²SCAN", "program": "dft", "energy_above_hull_meV_per_atom": 82, "magnetic_order": "none"}, "notes_on_the_results": {"notes": ["The plasma frequency is 3.78 eV in the ab plane and 5.45 along c, with a root mean square of 4.41. On their own k-mesh, these sums have 0.45 states per eV and atom at the Fermi level.", "The resistivity times λ is 21.0 × 10⁻¹⁶ Ω m² in the ab plane and 10.5 along c, with a harmonic mean of 15.7."]}, "run_times": {"this_property": ["r²SCAN single point with band energies, 4 runs (5 atoms, 512 k-points): from 6 s (bands at 89 k-points) to 22 s (bands at 320 k-points) on 4 vCPUs, summing to 46 s.", "r²SCAN single point with band energies (5 atoms, 512 k-points, bands at 525 k-points): 5 s on 16 vCPUs (AMD EPYC).", "BoltzTraP2, band interpolation and Boltzmann transport, 3 runs (5 atoms, 5 bands): from 8 s (187 irreducible k-points) to 9 s (89 irreducible k-points) on 4 vCPUs (Intel Xeon), summing to 25 s.", "Together these used 6.1 vCPU-minutes."]}}